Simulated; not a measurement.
{"formula": "Tl3SnCl7", "space_group": "Cm", "property": "relaxed structure and formation energy", "method": {"name": "r²SCAN+rVV10", "program": "our DFT code", "known_error": "On layered crystals in our tests, it missed measured formation enthalpies by 0.08 eV per atom and volumes by 1.9% on average. Its competing phases and elements may have used any of our builds. Put on one zero, their energies agreed within 0.13 meV per atom in nine of ten, but about one magnetic run in fifty ended in another state."}, "notes": ["A learned potential took the relaxation's first steps, and DFT finished it. No distortion of lower symmetry was looked for, except any that an order of spins or orbitals brings, so the crystal may be unstable against one.", "The values with spin–orbit coupling rest on a further run, with no atom moved. All the others leave it out. In our tests on six compounds, our DFT code and VASP differed by 0.01 eV per atom on average in the coupling's effect on the formation energy.", "The hull is built from a list of measured and predicted phases of these elements, in the same method. Most of those were relaxed by a learned potential and then loosely by DFT, which in a few left the potential's cell as it was.", "Without spin–orbit coupling, which lowers free atoms of Tl, Pb, Bi and Po, the cohesive energy is too high.", "A label such as Tl1 counts that element's sites, in the structure's order.", "The formation energy is relative to hcp Tl, grey Sn and Cl₂ molecules.", "Our list of phases has no other structure of this formula, so none was compared.", "Without spin–orbit coupling, the gap in r²SCAN+rVV10 of a halide of Tl or Pb is typically about 10% too narrow."], "caution": "Some of these results are doubtful; see the notes after them.", "structure": {"cell": {"a": 10.921, "b": 9.16, "c": 8.289, "beta": 123.84}, "sites": [["Tl", "2a", 0, 0, 0], ["Tl", "4b", 0.0051, 0.2913, 0.5417], ["Sn", "2a", 0.501, 0, 0.0342], ["Cl", "2a", 0.3285, 0, 0.1335], ["Cl", "2a", 0.6797, 0, 0.943], ["Cl", "2a", 0.9864, 0, 0.6377], ["Cl", "4b", 0.142, 0.3055, 0.27], ["Cl", "4b", 0.3546, 0.1872, 0.7854]], "relaxed_in": "r²SCAN+rVV10", "before_relaxation": {"source": "a calculated one from the Alexandria database", "space_group": "Cm", "cell": {"a": 10.998, "b": 9.758, "c": 8.235, "beta": 119.78}, "sites": [["Tl", "2a", 0, 0, 0], ["Tl", "4b", 0.0036, 0.2762, 0.5303], ["Sn", "2a", 0.4943, 0, 0.0153], ["Cl", "2a", 0.3367, 0, 0.15], ["Cl", "2a", 0.6555, 0, 0.8827], ["Cl", "2a", 0.9764, 0, 0.6342], ["Cl", "4b", 0.136, 0.3165, 0.236], ["Cl", "4b", 0.352, 0.1801, 0.7848]]}}, "values": {"formation_energy_eV_per_atom": -1.211, "energy_above_hull_meV_per_atom": 81, "cohesive_energy_eV_per_atom": 3.0, "band_gap_eV": 2.28, "gap_is_direct": false, "least_direct_gap_eV": 2.34, "density_g_per_cm3": 4.73, "volume_Å3_per_atom": 31.31, "magnetic_order": "none", "formation_energy_with_spin_orbit_eV_per_atom": -1.161, "band_gap_with_spin_orbit_eV": 2.27, "least_direct_gap_with_spin_orbit_eV": 2.33, "dimensions_of_bonding": 2, "is_polar": true, "nearest_neighbours_Å": {"Sn–Cl": 2.44, "Tl–Cl": 2.82}, "neighbours": {"Tl1": "7 Cl at 2.92 to 3.37 Å", "Tl2": "7 Cl (1 at 2.82 and 6 at 3.24 to 3.41 Å)", "Sn": "6 Cl (1 at 2.44, 3 at 2.45 and 2 at 2.46 Å) [SnCl₆ octahedron]", "Cl1": "1 Sn at 2.44 Å and 1 Tl at 3.11 Å (Sn–Cl–Tl 147°)", "Cl2, Cl4 and Cl5": "1 Sn at 2.45 to 2.46 Å and 3 Tl at 3.24 to 3.41 Å", "Cl3": "3 Tl (2 at 2.82 and 1 at 2.92 Å)"}, "shortest_distances_of_other_pairs_Å": {"Tl–Tl": 3.82}, "lowest_mixture_of_other_formulas": [{"formula": "Tl2SnCl6", "space_group": "Fm-3m", "share_of_atoms": 0.818, "formation_energy_eV_per_atom": -1.31, "structure_is_from": "the Materials Project"}, {"formula": "TlCl", "space_group": "Pm-3m", "share_of_atoms": 0.182, "formation_energy_eV_per_atom": -1.214, "structure_is_from": "the Materials Project"}], "energy_above_that_mixture_meV_per_atom": 81}, "notes_on_the_results": {"notes": ["The crystal's relaxation moved far from the starting structure.", "Through its 7 Cl, each Tl shares edges with 6 Tl and 2 Sn, and corners with 2 Tl and 2 Sn. Through its 6 Cl, Sn shares edges with 6 Tl, and corners with 6 Tl.", "The strongest bonds, judged by their lengths, form layers, and the shortest contact between those is Tl–Cl at 3.33 Å.", "No moments survive from a start with parallel spins.", "The band gap is indirect, from Γ to a point near k = (0.51, 0, −0.14). At their nearest, the two edges' k-points lie 0.30 Å⁻¹ apart. The least direct gap lies at a point near k = (0.47, 0, −0.1). Here k is in the reciprocal axes of the conventional cell."]}, "run_times": {"relaxation_and_ground_state": ["The learned potential PET-MAD, first guess at the structure, which DFT may not use (11 atoms): 10 s on 4 vCPUs (AMD EPYC).", "Our DFT code, r²SCAN+rVV10 single point, 2 runs (11 atoms): 8 s (24 k-points) and 43 s (32 k-points, spin-polarised) on 4 vCPUs (Intel Xeon).", "Our DFT code, r²SCAN+rVV10 relaxation, 2 runs (11 atoms): 9 s (32 k-points, 9 steps) and 19 s (120 k-points, 2 steps) on 16 vCPUs.", "Our DFT code, r²SCAN+rVV10 single point with band energies (11 atoms, 32 k-points, bands at 69 k-points): 22 s on 16 vCPUs (Intel Xeon).", "Our DFT code, r²SCAN+rVV10 single point with band energies, 2 runs (11 atoms, 32 k-points): 10 s (bands at 16 k-points) and 27 s (bands at 17 k-points) on 4 vCPUs.", "Our DFT code, r²SCAN+rVV10+SOC single point with band energies (11 atoms, 24 k-points, bands at 13 k-points): 16 s on 16 vCPUs (Intel Xeon).", "Together these used 24 vCPU-minutes."]}}